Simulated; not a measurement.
{"formula": "TlMn2Cl5", "space_group": "Cmcm", "property": "effective masses", "method": {"name": "r²SCAN+U+rVV10 without spin–orbit coupling or phonons, as the bare bands' conductivity masses, averaged over each edge's carriers at 300 K", "program": "The DFT code and BoltzTraP2 26.3.1"}, "notes": ["A carrier's mass is the harmonic mean over directions.", "The distance to the next band is the least at one k-point, among the states within 0.1 eV of the edge.", "The masses are averaged over magnetic domains.", "Spin–orbit coupling on its heavy atoms can change the masses markedly.", "The moments are held in their order, which a real crystal may have lost at 300 K. Another order, even of nearly the same energy, can halve or double a heavy mass.", "These masses can depend strongly on the U, and with the same U two codes differed by a quarter in one of our tests. Real carriers in such a crystal may hop as small polarons, which are left out.", "The remaining notes are on the crystal's structure and ground state.", "In our tests on five chlorides and bromides, the gap in r²SCAN with a U was up to 1.5 eV too narrow.", "r²SCAN+U+rVV10 can choose the wrong magnetic order, or give one to a crystal that really has none."], "caution": "Some of these results are doubtful; see the notes after them.", "structure": {"cell": {"a": 5.232, "b": 11.632, "c": 12.709}, "sites": [["Tl", "4c", 0, 0.0124, 0.25], ["Mn", "8f", 0, 0.3525, 0.0594], ["Cl", "4c", 0, 0.2838, 0.25], ["Cl", "8f", 0, 0.1609, 0.5348], ["Cl", "8f", 0, 0.4456, 0.6193]], "relaxed_in": "r²SCAN+U+rVV10 (U = 1.7 eV on Mn)", "starting_structure": "a calculated one from the Alexandria database"}, "values": {"electron_mass_mₑ": 4.4, "electron_masses_by_direction_mₑ": {"along a": 2.8, "along b": 4.9, "along c": 8.2}, "electron_density_of_states_mass_mₑ": 5.0, "effective_density_of_conduction_states_at_300_K_per_cm3": 2.8e+20, "distance_to_the_next_conduction_band_of_its_spin_eV": 0.0, "hole_mass_mₑ": 14, "hole_masses_by_direction_mₑ": {"along b": 11, "along c": 11, "along a": 29}, "hole_density_of_states_mass_mₑ": 12, "effective_density_of_valence_states_at_300_K_per_cm3": 1.1e+21, "distance_to_the_next_valence_band_of_its_spin_eV": 0.0}, "ground_state": {"method": "r²SCAN+U+rVV10", "program": "dft", "energy_above_hull_meV_per_atom": 36, "magnetic_order": "antiferromagnetic"}, "notes_on_the_results": {"notes": ["The magnetic cell is twice as large as the crystal's primitive cell. That folds the bands, so the next band can be the same one, brought from another wavevector."], "on_the_method": {"known_error": "We have no test on magnets or on bands as narrow as its electrons' and holes', whose masses depend strongly on the functional and the U, and whose real carriers often hop as small polarons."}}, "run_times": {"this_property": ["r²SCAN+U+rVV10 single point with band energies, 8 runs (32 atoms, 72 k-points, spin-polarised): from 63 s (bands at 30 k-points) to 4.0 min (bands at 160 k-points) on 16 vCPUs (Intel Xeon), summing to 23 min.", "BoltzTraP2, band interpolation and Boltzmann transport (32 atoms, 34 bands, 346 irreducible k-points): 7 s on 4 vCPUs (Intel Xeon).", "Together these used 6.0 vCPU-hours."]}}